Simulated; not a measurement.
{"formula": "SrNpBr6", "space_group": "R-3", "property": "refractive index and optical absorption", "method": {"name": "r²SCAN+rVV10 by independent particles, moved to HSE06's gap, without excitons, local fields, phonons or spin–orbit coupling", "program": "dft", "known_error": "We have no test on magnets, and in our tests on 54 other crystals with direct gaps over 1.2 eV, it missed the refractive index measured below the gap by 3% on average."}, "notes": ["In a magnet one shift for all transitions is crude, and those within an ion's own shell, which colour many such crystals, are missing. With Np, spin–orbit coupling could lower the edge by anything from almost nothing to about 1.2 eV, and no value from this spectrum is corrected for that. If p, d or f levels of Np form a band edge, spin–orbit coupling mixes them, which can brighten a weak or forbidden transition, though not one that parity forbids. r²SCAN+rVV10 misplaces the f levels of Np, so the transitions from or to them are unreliable.", "Spin–orbit coupling, which is left out, splits a partly filled f shell, and may change the gap and this spectrum markedly.", "The onsets share the error of HSE06's gap. We have no test on such magnets, and in our tests on four magnetic dioxides of actinides HSE06 missed the measured gap by 0.3 eV on average.", "Coordinates of k are in the reciprocal axes of the conventional cell.", "The remaining notes are on the crystal's structure and ground state.", "A partly filled 5f shell has several states in r²SCAN, and a calculation can end in one that is up to 0.1 eV per atom above the lowest, with another gap and another ranking of the magnetic orders.", "The ground state's moments on neptunium are the spins alone, without the orbital moments that spin–orbit coupling brings. The real moments on neptunium, and their order, may be quite different, or they may vanish.", "r²SCAN puts the filled 5f levels of neptunium too high and the empty ones too low, so the real gap may be much wider than r²SCAN's, as it was by 1.5 to 2 eV in our tests of three dioxides.", "With spin–orbit coupling a gap in r²SCAN+rVV10 is usually too narrow, so it needn't be nearer the real one than the gap without.", "r²SCAN+rVV10 can choose the wrong magnetic order, or give one to a crystal that really has none."], "caution": "The crystal's structure or ground state is in some doubt; see the notes after the results.", "structure": {"cell": {"a": 7.01, "c": 19.691}, "sites": [["Sr", "3a", 0, 0, 0], ["Np", "3b", 0, 0, 0.5], ["Br", "18f", 0.029, 0.3371, 0.4198]], "relaxed_in": "r²SCAN+rVV10", "starting_structure": "a calculated one from the Alexandria database"}, "values": {"refractive_index_at_long_wavelengths": 1.88, "electronic_permittivity": 3.52, "refractive_index_at_589_nm": 1.93, "birefringence_at_long_wavelengths": 0.003, "birefringence_at_589_nm": 0.001, "abbe_number": 19, "onset_of_direct_absorption_at_1_per_μm_eV": 3.09, "onset_above_band_gap_eV": 0.16, "onset_of_direct_absorption_at_10_per_μm_eV": 3.64, "direct_absorption_at_589_nm_per_μm": 0, "efficiency_of_an_ideal_solar_cell_0.5_μm_thick_by_direct_absorption_percent": 2.5}, "ground_state": {"method": "r²SCAN+rVV10", "program": "dft", "energy_above_hull_meV_per_atom": 5, "magnetic_order": "ferromagnetic", "kind_of_order_is_decided_in_this_method": false}, "notes_on_the_results": {"notes": ["Every transition is moved up by 1.36 eV, which makes the least direct gap 3.04 eV, as in HSE06. The band gap in HSE06 is 2.93 eV, and without phonons nothing is absorbed between the two.", "The transition across r²SCAN+rVV10's least direct gap, at a point near k = (0.23, 0.1, 0.45), is forbidden or nearly so: its Kane energy 2|p|²/m is under 0.01 eV. The first transition at that point whose mean Kane energy is 1 eV or more lies 2.90 eV higher.", "Up to 10 eV, the mean ε₂, smoothed by 0.1 eV, has 6 peaks, of which the lowest in energy and the most prominent are 0.21 at 3.2 eV, 1.3 at 3.8 eV, 4.2 at 6.0 eV and 3.6 at 7.5 eV.", "Sunlight (AM1.5G) offers 2.3 mA/cm² above the band gap of 2.93 eV, of which a film 500 nm thick on a mirror, with no reflection at its front, absorbs 1.1 by direct transitions. With only the radiative loss of a perfect absorber with that gap, a film's efficiency would be 2.5%.", "The remaining notes are on the crystal's structure and ground state.", "The magnetic order is undecided, since the lowest states are too close to rank with confidence. The spins lie 7.0 Å or more apart and hardly couple, so they would be paramagnetic at all but the lowest temperatures.", "The gap depends on the order: in r²SCAN+rVV10 and on the same k-points, another state, with opposed spins and no net moment, has a gap that is 0.09 eV wider."]}, "run_times": {"this_property": ["HSE06 single point with band energies, 2 runs (8 atoms, 3×3×3 k-mesh, bands at 4 k-points, spin-polarised): 68 to 88 s each on 16 vCPUs (Intel Xeon).", "PBEsol+U single point, 6 runs (8 atoms, 2×2×2 k-mesh, spin-polarised): 3 to 46 s each on 4 vCPUs (AMD EPYC), summing to 2.7 min.", "PBEsol+U search for the lowest filling of the orbitals (8 atoms, 2×2×2 k-mesh, spin-polarised, light settings): 17 s on 4 vCPUs (AMD EPYC).", "r²SCAN+rVV10 single point with independent-particle optics, 2 runs (8 atoms, 200 k-points, spin-polarised): 2.4 min (1 k-point for the optics, 34 empty bands) and 4.8 min (66 empty bands, k·p interpolation between the k-points) on 16 vCPUs (Intel Xeon).", "Together these used 2.8 vCPU-hours."]}}